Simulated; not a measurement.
{"formula": "Rb3KAg2Sb2", "space_group": "Pm", "property": "refractive index and optical absorption", "method": {"name": "r²SCAN+rVV10 by independent particles, moved to HSE06's gap, without excitons, local fields, phonons or spin–orbit coupling", "program": "dft", "known_error": "In our tests on 54 crystals with direct gaps over 1.2 eV, it missed the refractive index measured below the gap by 3% on average, while Abbe numbers were about a quarter too high, and absorption near the edge was often only half the measured."}, "notes": ["If p, d or f levels of Sb form a band edge, spin–orbit coupling mixes them, which can brighten a weak or forbidden transition, though not one that parity forbids, and can shrink the spread between polarisations.", "The onsets share the error of HSE06's gap. In our tests on 80 compounds of Cu or Ag, HSE06 missed the measured gap by 0.35 eV on average, and was usually too narrow.", "The remaining notes are on the crystal's structure and ground state.", "The gap in r²SCAN+rVV10 is typically 20 to 30% too narrow, by our tests."], "caution": "Some of these results are doubtful; see the notes after them.", "values": {"refractive_index_at_long_wavelengths": 2.6, "electronic_permittivity": 6.74, "refractive_index_at_589_nm": 3.29, "refractive_index_at_589_nm_by_polarisation": {"at 37° from a": 2.78, "along b": 3.45, "at 51° from c": 3.58}, "birefringence_at_long_wavelengths": 0.437, "birefringence_at_589_nm": 0.802, "abbe_number": null, "onset_of_direct_absorption_at_1_per_μm_eV": 2.24, "onset_above_band_gap_eV": 0.5, "onset_of_direct_absorption_at_10_per_μm_eV": 2.43, "direct_absorption_at_589_nm_per_μm": 0.52, "efficiency_of_an_ideal_solar_cell_0.5_μm_thick_by_direct_absorption_percent": 16.7}, "structure": {"cell": {"a": 6.672, "b": 6.372, "c": 6.99, "beta": 104.3}, "sites": [["Rb", "1a", 0, 0, 0], ["Rb", "1a", 0.3501, 0, 0.6661], ["Rb", "1b", 0.0669, 0.5, 0.3547], ["K", "1b", 0.7202, 0.5, 0.6869], ["Ag", "2c", 0.5327, 0.249, 0.1811], ["Sb", "1a", 0.7885, 0, 0.4436], ["Sb", "1b", 0.2852, 0.5, 0.9138]], "relaxed_in": "r²SCAN+rVV10", "starting_structure": "a calculated one from the Open Quantum Materials Database"}, "ground_state": {"method": "r²SCAN+rVV10", "program": "dft", "energy_above_hull_meV_per_atom": 3, "magnetic_order": "none"}, "notes_on_the_results": {"notes": ["Every transition is moved up by 0.33 eV, which makes the least direct gap 1.84 eV, as in HSE06. The band gap in HSE06 is 1.74 eV, and without phonons nothing is absorbed between the two.", "The transition across r²SCAN+rVV10's least direct gap, at Γ, is weak: its Kane energy 2|p|²/m is 0.31 eV, as a mean over polarisations. The first transition at that point whose mean Kane energy is 1 eV or more lies 0.48 eV higher.", "Direct absorption that is under 1 per μm, but can still matter in a thick piece, begins at the least direct gap of 1.84 eV.", "Some polarisation reaches 1 per μm at 1.91 eV, and at 2.26 eV all of them do, a spread of 0.35 eV. The first polarisation lies at 23° from c and the last at 33° from a, 85° apart.", "Up to 9 eV, the mean ε₂, smoothed by 0.1 eV, has peaks of 14 at 3.1 eV and 7.4 at 4.6 eV.", "Light of 589 nm lies above the direct gap, so the index there is the real part of a complex one, which we haven't tested and which can change fast with the wavelength. The mean index rises by 1.0246 from 656 to 486 nm, for an Abbe number of 2.2, which doesn't count, since the crystal absorbs at or near those wavelengths.", "Sunlight (AM1.5G) offers 21.3 mA/cm² above the band gap of 1.74 eV, of which a film 500 nm thick on a mirror, with no reflection at its front, absorbs 12.7 by direct transitions. With only the radiative loss of a perfect absorber with that gap, a film's efficiency would be 16.7%."]}, "run_times": {"this_property": ["HSE06 single point with band energies (8 atoms, 64 k-points, bands at 1 k-point): 20 s on 16 vCPUs (AMD EPYC).", "r²SCAN+rVV10 single point with independent-particle optics (8 atoms, 60 k-points, 30-point k-mesh for the optics, 102 bands, k·p interpolation between the k-points): 80 s on 4 vCPUs (Intel Xeon).", "r²SCAN+rVV10 single point with independent-particle optics (8 atoms, 60 k-points, 1 k-point for the optics, 17 empty bands): 62 s on 4 vCPUs (Intel Xeon).", "Together these used 15 vCPU-minutes."]}}